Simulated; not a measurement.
{"formula": "La3Pt4Al2", "space_group": "C2/m", "property": "Bader charges", "method": {"name": "r²SCAN, with Bader's analysis of the density", "program": "our DFT code", "known_error": "In our tests on over 100 crystals, our DFT code's and VASP's mean charges of an element differed by 0.01 e in the median, and by about 0.3 e at most, in perchlorates, where our DFT code's match a calculation with all the electrons."}, "notes": ["Sites are numbered by element in the order of the structure's list, and are given only where an element's atoms differ by 0.05 e or more.", "A Bader charge is not an oxidation state: in a salt it's usually smaller, and in an alloy it also counts how the atoms share the space.", "Our own script averages the atoms' charges, and gives any maximum of the density on a bond between two like atoms of a non-metal or metalloid to those atoms.", "Electrons between the atoms, as in an electride, count as an atom's unless the density has a maximum there.", "The values leave out spin–orbit coupling."], "values": {"mean_charges_e": {"La": 1.52, "Pt": -1.93, "Al": 1.58}, "charges_of_unlike_sites_e": {"La1": 1.63, "La2": 1.47, "Pt1": -1.9, "Pt2": -1.96}, "mean_basin_volumes_Å3": {"La": 22.4, "Pt": 28.6, "Al": 10.2}}, "structure": {"cell": {"a": 10.785, "b": 4.285, "c": 8.863, "beta": 99.79}, "sites": [["La", "2a", 0, 0, 0], ["La", "4i", 0.383, 0, 0.6176], ["Pt", "4i", 0.0914, 0, 0.6402], ["Pt", "4i", 0.2842, 0, 0.9106], ["Al", "4i", 0.3164, 0, 0.2068]], "relaxed_in": "r²SCAN", "starting_structure": "a calculated one from the Alexandria database"}, "ground_state": {"method": "r²SCAN", "program": "our DFT code", "energy_above_hull_meV_per_atom": 70, "magnetic_order": "none"}, "notes_on_the_results": {"notes": ["The remaining notes are on the crystal's structure and ground state.", "Another structure of this formula, one from Alexandria in space group C2/m too but with its atoms arranged differently, lies 20 meV per atom below the crystal."]}, "run_times": {"this_property": ["Our DFT code, r²SCAN single point with Bader charges (9 atoms, 480 k-points): 22 s on 16 vCPUs (Intel Xeon)."]}}